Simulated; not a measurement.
{"formula": "Y2Mn5Co12", "space_group": "R-3m", "property": "relaxed structure and formation energy", "method": {"name": "r²SCAN", "program": "dft", "known_error": "On magnetic metals in our tests, it missed measured formation enthalpies by 0.08 eV per atom and volumes by 2% on average. Its competing phases and elements may have used one too. Put on one zero, their energies agreed within 0.13 meV per atom in nine of ten, but about one magnetic run in fifty ended in another state."}, "notes": ["A learned potential took the relaxation's first steps, and DFT finished it. No distortion of lower symmetry was looked for, except any that an order of spins or orbitals brings, so the crystal may be unstable against one.", "The hull is built from a list of measured and predicted phases of these elements, in the same method. Most of those were relaxed by a learned potential and then loosely by DFT, which in a few left the potential's cell as it was.", "In our tests the cohesive energies of 22 transition metals missed by 0.4 eV per atom on average, and a compound carries its elements' errors in proportion.", "The states at the Fermi level are averaged over about 0.1 eV.", "A label such as Mn1 counts that element's sites, in the structure's order.", "Our list of phases has no other structure of this formula, so none was compared.", "r²SCAN puts the magnetic metals Cr, Fe and Co too low in energy beside many of their compounds, so one that has been made can seem unstable, most of all where that element is among its competing phases. In our tests, the formation energies of CoSb, Co₂P, Zr₂Co, HfCo₂, FeGe, FeSi and Cr₃Si lay about 0.1 to 0.2 eV per atom above measured ones, but those of Pt's alloys with Cr or Fe (CrPt₃, FePt, FePt₃ and Fe₃Pt) lay about as far below.", "r²SCAN can give a metal moments that are too large, or that the real one lacks, and can choose the wrong order."], "values": {"formation_energy_eV_per_atom": -0.05, "energy_above_hull_meV_per_atom": 110, "cohesive_energy_eV_per_atom": 4.32, "band_gap_eV": 0.0, "states_at_fermi_level_per_eV_per_atom": 0.42, "unenhanced_sommerfeld_coefficient_mJ_per_K2_per_mol_of_atoms": 0.98, "density_g_per_cm3": 7.52, "volume_Å3_per_atom": 13.49, "magnetic_order": "ferromagnetic", "kind_of_order_is_decided_in_this_method": true, "net_moment_μB_per_formula_unit": 36.09, "dimensions_of_bonding": 3, "is_polar": false, "nearest_neighbours_Å": {"Co–Co": 2.4, "Mn–Co": 2.42, "Mn–Mn": 2.48, "Y–Mn": 3.0}, "neighbours": {"Y": "4 Mn (1 at 3.00 and 3 at 3.27 Å) and 15 Co at 3.03 to 3.26 Å", "Mn1": "4 Mn (1 at 2.48 and 3 at 2.58 Å), 9 Co (3 at 2.64 and 6 at 2.73 Å) and 1 Y at 3.00 Å", "Mn2": "8 Co (4 at 2.42 and 4 at 2.47 Å), 2 Mn at 2.58 Å and 2 Y at 3.27 Å [icosahedron]", "Co1": "4 Mn (2 at 2.42 and 2 at 2.73 Å), 6 Co (2 at 2.44, 2 at 2.49 and 2 at 2.68 Å) and 2 Y at 3.03 Å [distorted icosahedron]", "Co2": "6 Co (2 at 2.40, 2 at 2.49 and 2 at 2.68 Å), 3 Mn (2 at 2.47 and 1 at 2.64 Å) and 3 Y (1 at 3.05, 1 at 3.14 and 1 at 3.26 Å) [distorted icosahedron]"}, "shortest_distances_of_other_pairs_Å": {"Y–Y": 3.92}, "lowest_mixture_of_other_formulas": [{"formula": "MnCo2", "space_group": "Cmmm", "share_of_atoms": 0.439, "formation_energy_eV_per_atom": -0.151, "structure_is_from": "our own calculations"}, {"formula": "Y3Co8", "space_group": "Im-3m", "share_of_atoms": 0.386, "formation_energy_eV_per_atom": -0.14, "structure_is_by_analogy": true}, {"formula": "Mn2Co", "space_group": "I4/mmm", "share_of_atoms": 0.175, "formation_energy_eV_per_atom": -0.227, "structure_is_from": "our own calculations"}], "energy_above_that_mixture_meV_per_atom": 110}, "structure": {"cell": {"a": 8.464, "c": 12.39}, "sites": [["Y", "6c", 0, 0, 0.3419], ["Mn", "6c", 0, 0, 0.1001], ["Mn", "9d", 0.5, 0, 0.5], ["Co", "18f", 0.2879, 0, 0], ["Co", "18h", 0.1696, 0.8304, 0.1723]], "relaxed_in": "r²SCAN", "before_relaxation": {"source": "a calculated one from the Materials Project", "space_group": "R-3m", "cell": {"a": 8.272, "c": 12.067}, "sites": [["Y", "6c", 0, 0, 0.3484], ["Mn", "6c", 0, 0, 0.0905], ["Mn", "9d", 0.5, 0, 0.5], ["Co", "18f", 0.2917, 0, 0], ["Co", "18h", 0.1617, 0.8383, 0.1815]]}}, "notes_on_the_results": {"notes": ["The formation energy is relative to hcp Y (ferromagnetic in r²SCAN, unlike the real metal; the moments lower it by about 40 meV per atom), antiferromagnetic δ-Mn (lower in r²SCAN than its usual form) and ferromagnetic fcc Co (lower in r²SCAN than its usual form).", "The relaxed crystal is itself among the listed phases, one from the Materials Project, and the Materials Project or the COD lists a sample in its space group."]}, "run_times": {"relaxation_and_ground_state": ["r²SCAN single point (19 atoms, 50 k-points, spin-polarised): 31 s on 4 vCPUs (AMD EPYC).", "r²SCAN single point, 13 runs (spin-polarised): from 12 s (19 atoms, 6×6×6 k-mesh, light settings) to 54 s (38 atoms, 108 k-points, light settings) on 16 vCPUs (AMD EPYC), summing to 5.6 min.", "r²SCAN relaxation, 3 runs (19 atoms, 175 k-points, spin-polarised): from 37 s (7 steps) to 55 s (8 steps) on 16 vCPUs (AMD EPYC), summing to 2.3 min.", "r²SCAN single point (19 atoms, 6×6×6 k-mesh, spin-polarised, light settings): 4.7 min on 16 vCPUs (AMD EPYC).", "r²SCAN single point (19 atoms, 6×6×6 k-mesh, spin-polarised, light settings): 23 min on 32 vCPUs (Intel Xeon).", "r²SCAN single point, with its SCF unconverged (19 atoms, 6×6×6 k-mesh, spin-polarised, light settings): 12 min on 16 vCPUs (AMD EPYC).", "r²SCAN single point with band energies (19 atoms, 400 k-points, bands at 110 k-points, spin-polarised): 50 s on 16 vCPUs (AMD EPYC).", "Together these used 19 vCPU-hours."]}}